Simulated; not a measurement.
{"formula": "Cu4In3AlSe8", "space_group": "P1", "property": "lattice thermal conductivity", "of": {"temperature_K": 600}, "method": {"name": "the phonons' Boltzmann equation with three-phonon, four-phonon and isotope scattering, and wave-like tunnelling between branches, on forces from r²SCAN", "program": "The DFT code, phono3py 4.13 and FourPhonon 1.3, with our own scripts for the force constants", "known_error": "In our tests near 300 K, some in PBEsol, crystals that were too anharmonic for this method or had imaginary modes came out at 0.3 to 4 times the measured value."}, "notes": ["In and Al are ordered here on sites with like surroundings, over which a real sample may mix them at random. The conductivity is the ordered model's. Scattering by disorder is left out, so the disordered alloy's may be several times lower, above all where it mixes unlike masses.", "An element's sites are numbered in the order in which the structure lists them.", "Wavevectors q are in the reciprocal axes of the conventional cell.", "The remaining notes are on the crystal's structure and ground state.", "r²SCAN puts Cu's and Ag's filled d levels too high, so such a compound's gap is typically 0.6 to 1.1 eV too narrow, and can close."], "caution": "Some of these results are doubtful; see the notes after them.", "structure": {"cell": {"a": 5.749, "b": 7.049, "c": 10.761, "alpha": 90.12, "beta": 74.51, "gamma": 65.94}, "sites": [["Cu", "1a", 0, 0, 0], ["Cu", "1a", 0.1216, 0.1317, 0.6359], ["Cu", "1a", 0.4911, 0.5154, 0.5113], ["Cu", "1a", 0.6203, 0.6337, 0.1257], ["In", "1a", 0.2436, 0.2579, 0.2559], ["In", "1a", 0.3764, 0.3822, 0.8757], ["In", "1a", 0.8658, 0.8826, 0.3855], ["Al", "1a", 0.7485, 0.7571, 0.7556], ["Se", "1a", 0.0646, 0.8212, 0.5824], ["Se", "1a", 0.192, 0.929, 0.1792], ["Se", "1a", 0.3131, 0.0494, 0.815], ["Se", "1a", 0.4141, 0.2142, 0.461], ["Se", "1a", 0.5906, 0.3169, 0.0656], ["Se", "1a", 0.7085, 0.4501, 0.6821], ["Se", "1a", 0.7719, 0.5723, 0.317], ["Se", "1a", 0.912, 0.7076, 0.9435]], "relaxed_in": "r²SCAN", "starting_structure": "a calculated one from the Materials Project"}, "values": {"conductivity_W_per_m_K": null}, "ground_state": {"method": "r²SCAN", "program": "dft", "energy_above_hull_meV_per_atom": 3, "magnetic_order": "none"}, "notes_on_the_results": {"notes": ["The conductivity isn't settled, since in displacements as large as thermal motion's at 600 K the cubic forces are 31.4% of the harmonic ones, and we trust force constants of the lattice at rest only up to 30%. Its phonons' widths are on average 7.4% of their frequencies. The fitted force constants give no imaginary phonon.", "The solution itself came to 2.36 W/(m K), as a mean over directions. That and the figures below may be far off, and count as no values. In our tests, crystals that were too anharmonic mostly came out at 0.4 to 0.9 times their measured conductivities, but CuI at 4 times. The force constants were fitted to the forces in 296 randomly displaced supercells, with Born charges found by perturbation theory with r²SCAN.", "By direction, the solution came to 2.24 W/(m K) along a, 2.39 along b and 2.39 along c, and its principal values are 2.22, 2.34 and 2.51. The lowest lies 14° from a.", "The heat capacity is 1.72 MJ/(m³ K). In displacements as large as classical thermal motion's, the cubic forces are 31% of the harmonic ones. The strongest bonds set that figure, which says little of a loosely held atom. Over all the modes, most of which carry little heat, the phonons' widths are on average 7.4% of their frequencies, and would be 4.5% without four-phonon scattering. Four-phonon collisions make 25% of the scattering of those that carry the heat.", "Half of the heat is carried by phonons below 25 cm⁻¹, and nine tenths below 46, in a spectrum that reaches 352 and whose widest gap runs from 221 to 330. Half is carried by free paths of over 120 nm, in modes that hold 0.26% of the heat capacity. Half is carried by phonons that are faster than 2.2 km/s, and half by those that live longer than 44 ps. These medians follow whichever modes still carry the heat, so more scattering can raise them.", "By frequency, 33% of the heat is carried below 20 cm⁻¹, and from there, in steps of 10 cm⁻¹, the shares are 34, 16, 10, 2 and 1%, with 4% above 70. By branch, counted from the lowest at each wavevector, the first 6 carry 39, 30, 20, 3, 1 and 0%, and the other 42 together 6%.", "These are the 8 modes with the largest shares of the heat on this mesh of 495 wavevectors, each with its number of equivalent wavevectors, its frequency, speed and lifetime, and their joint share: branch 1 at q = (0, 0, 1/5), ×2, 13 cm⁻¹, 2.4 km/s, 140 ps, 3.3%; branch 1 at q = (0, 1/9, 0), ×2, 10 cm⁻¹, 2.1 km/s, 200 ps, 3.1%; branch 3 at q = (1/11, 1/11, 0), ×2, 24 cm⁻¹, 4.1 km/s, 51 ps, 3.0%; branch 1 at q = (1/11, 1/11, 0), ×2, 11 cm⁻¹, 2.4 km/s, 150 ps, 3.0%; branch 3 at q = (0, 1/9, 0), ×2, 25 cm⁻¹, 4.2 km/s, 48 ps, 2.9%; branch 3 at q = (0, 0, 1/5), ×2, 27 cm⁻¹, 4.1 km/s, 38 ps, 2.6%; branch 2 at q = (0, 0, 1/5), ×2, 16 cm⁻¹, 2.5 km/s, 100 ps, 2.5%; branch 2 at q = (1/11, −2/99, 1/5), ×2, 17 cm⁻¹, 2.6 km/s, 91 ps, 2.4%. The modes nearest Γ also stand for the longer waves that the mesh misses, so their shares, and those of the lowest frequencies, depend on the mesh. The four-phonon rates are sampled at random, so the lifetime and share of a mode that is scattered mostly that way can be far off.", "It would be 32% higher without four-phonon scattering, the same with one isotope of each element, and the same by relaxation times, which treat every collision as resisting the flow. Tunnelling between modes gives 9% of it, or 0.21 W/(m K), which is left out of the shares of the heat above. Our own correction for the longest sound waves, which phono3py's mesh samples poorly, gives 19% of the conductivity. In grains of 100 nm, whose walls scatter every phonon, it is 1.27 W/(m K), or 54% as much. That includes 0.21 W/(m K) of tunnelling, which was calculated again with the walls' scattering added to the modes' widths. Of the heat in those grains, tunnelling aside, half is carried below 33 cm⁻¹ and nine tenths below 65, and the lowest three branches carry 80%. With tunnelling, the conductivity within such a grain is 1.23 W/(m K) along a, 1.28 along b and 1.28 along c. Tunnelling isn't calculated again for the mean values without four-phonon scattering and with one isotope of each element, but is held at 0.21 W/(m K).", "By the fitted force constants, the lowest optical mode at Γ is 50 cm⁻¹, with 42% of its kinetic energy on In (18% on In2 and 13% on In3), 39% on Se and 18% on Cu; and the lowest mode of the waves that double the cell, at q = (0, 0, 1/2), is 29 cm⁻¹, moving the atoms mostly along b, with 44% of its kinetic energy on Se (11% on Se7 and 11% on Se2), 35% on In (18% on In1 and 16% on In3) and 21% on Cu. Under 40 cm⁻¹ the fit can be off by tens of cm⁻¹, and can hide a weak instability. A mode can be low because its atoms are heavy, so these shares needn't show which atom is held most loosely.", "At 600 K its phonons are strongly damped. Heat then also shifts their frequencies, which is left out, and can change the value by a third or more.", "A separate calculation of its harmonic spectrum, by frozen waves, found no imaginary mode at its own wavevectors."]}, "run_times": {"this_property": ["Drawing of randomly displaced supercells: 4 s on 4 vCPUs (AMD EPYC).", "r²SCAN single point, 300 runs: from 24 s (48 atoms, 16 k-points) to 4.5 min (80 atoms, 18 k-points) on 16 vCPUs, summing to 7.6 h.", "r²SCAN DFPT permittivity and Born charges with their ground state (16 atoms, 120 k-points, further k-points of its own for the field's response): 13 min on 16 vCPUs (Intel Xeon).", "phono3py and FourPhonon, phonon Boltzmann transport with three-phonon scattering and randomly sampled four-phonon processes, after a fit of force constants to given forces (16 atoms, 495 three-phonon q-points): 23 min on 32 vCPUs (Intel Xeon).", "Together these used 137 vCPU-hours."]}}